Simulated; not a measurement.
{"film": "Ru", "face": "Ru(0001)", "precursor": "Ru(C6H6)(tmm)", "co_reactants": ["(CH3)2NNH2"], "abbreviations": {"tmm": "trimethylenemethane, C4H6", "C6H6": "benzene, C6H6"}, "about": "A calculated cycle of thermal atomic layer deposition (ALD), in growth on one face of the film itself, so it says nothing of nucleation on another material. Its values are calculated, and use a measurement only where they say so. The precursor and the process may never have been tried, and volatility wasn't calculated. * marks an adsorbed species, (g) a gas and (s) a solid. Formulas show which atoms are joined, and no multiple bonds.", "caveat": "In rev-vdW-DF2's tests of this slab with Cl, CO and an adatom, a finer k-mesh than the energies' moved an energy of adsorption by up to 0.01 eV (0.5%), a wider cell (where the site was the same) by 0.01 eV (0.6%), and more held layers by 0.07 eV (3.3%), where the percentages are of those energies' mean size.", "series": ["Thermal ALD on Ru(0001) with (CH3)2NNH2, in which the metal's precursor changes", "Thermal ALD on Ru(0001) from Ru(C6H6)(tmm), in which the co-reactant changes", "Thermal ALD from Ru(C6H6)(tmm) and (CH3)2NNH2, in which the film or its face changes"], "conditions": "Ru(C6H6)(tmm) at 10 Pa for 2 s, then (CH3)2NNH2 at 100 Pa for 10 s, each followed by 5 s in vacuum.", "method": {"slab": "The slab was cut from the crystal at rev-vdW-DF2's lattice (a = 2.711, c = 4.276 Å), and is 6.4 Å thick, with its lowest 50% of atoms held.", "dft": "Plane-wave PAW DFT in our DFT code. Each adsorbed fragment and each step was calculated alone on a slab about 11 to 14 Å wide. Learned potentials proposed poses and paths, and rev-vdW-DF2 gave the structures and the adsorbates' harmonic vibrations. r²SCAN+rVV10, optB88-vdW and RPBE are single points on those. optB88-vdW is close kin to rev-vdW-DF2, so their agreement shows little. RPBE has no dispersion, and can leave a molecule unbound on those structures, which acts as a false barrier to its landing, so its kinetics means little for bulky precursors.", "network": "The steps were listed by rule: the loss of each ligand, the scissions of small fragments, chosen transfers of H and of ligands, and the ways to volatile products. A step outside that list may be faster. A metal complex or silane that any of our cycles doses is taken only in the pose in which it lands, even where a step makes it on the face. Some have a form that is lower by 0.2 to about 2 eV, so such a step can be far too slow. A larger ligand breaks down only by the one or two routes that a rough search with the learned potential PET-MAD found easiest, and takes H in one order. That choice matters: for one Ru precursor, adding other cycles' carbon fragments cut the growth 7 to 600 times, and the precursor's own deposition thousands of times.", "rates": "Harmonic transition-state theory, on the adsorbates' own modes less a saddle's lowest, with those under 50 cm⁻¹ raised to that, and ideal gases with their full entropy. There's no tunnelling, and equivalent paths count once. Diffusion and a molecule's landing in its adsorbed state are assumed to have no barrier. An atom joins or leaves a solid, with no barrier, as a bare adatom. On a flat face a lone one usually lies well above the solid, so the last ligand may leave more easily at a real step or island. A metal atom can also do so with one of the face's O, as at a kink, and in a further run with one halogen. Either can give etching, which may or may not be real. Where DFT's layers of a compound film's own elements, or of Al or Zn, gather into islands, atoms also pass straight between those and the solids, which can speed etching as well as growth, though a step's values are a lone adatom's. Other atoms first have to leave theirs.", "simulation": "Our own mean-field rate equations, with 15 sites a nm² and nothing fitted to measurements, ran from the clean face for up to 100 cycles. Residues can go on building up for thousands, so even a growth that isn't marked as still changing may later fall, or stop. By-products never return, one with a metal, Si or B but no C or H leaves no faster than its vapour pressure in that functional allows (where it isn't also a reactant, and the calculated solids and 100 Pa of O2 can make it up; RPBE's is often many powers of ten above the others', and can give false etching), and the face keeps its structure. In a cycle, residues stay on top and block the face, and a solid that their chemical potentials favour is only noted. The precursor was also run by itself, on the steps that all its cycles on this face share, and once more with its metal's carbides, nitrides, oxides and phosphides free to grow and one atomic layer of the film within reach. Any carbon of its own can also become graphite, with no barrier, in a third such run, and in no other. In those three its own O, and its N except on a nitride, are crowded as its other fragments are. No other solid has a surface of its own, so the model can miss the growth of an oxide that ends a real window. The cycles ended sooner only where they repeated exactly, or were very slow to integrate. Any others are marked as still changing if their deposit varied by over 5% plus 0.005 atoms a nm² in the last 30, unless they swing. A swing's mean can depend on the time steps. Bare foreign adatoms that are under 1e-20 a site name no solid, unless the face also holds islands of them, or bare carbon chains.", "crowding": "A fragment's binding weakens as in DFT's layers of it, or of one with the same two or more atoms other than H, and steeply beyond the densest, which a small cell can make too sharp for a large ligand. Any other, and NH3, is raised by the layer's spreading pressure times its van der Waals footprint, and if it's volatile by at most its binding. Any attraction in DFT's layers is left out, unless single atoms gather into islands. A gas with a calculated vapour pressure counts as volatile above 1e-4 Pa, a sharp switch that can itself start or stop the growth. Only this cycle's own layers lend their curves, so another cycle on this face may crowd the same fragment differently. A molecule that may lie on top of the layer takes almost no room, so one that evaporates slowly can pile up past a layer. A metal complex's saddle is raised as its reactants are, and any other by the mean of its two sides. There are no hydrogen bonds between unlike species, so NH3 and H2O are hindered too much. In 5678 of our rev-vdW-DF2 calculations of a fragment or a saddle in a layer of another, made after this rule was chosen, the mean rise was 0.52 eV, and 0.80 eV by this rule, whose mean error was 0.50 eV (77% of the rises' mean size). 40% of those layers were of O, CO, Cl or F, and 75% on pure metals. A full layer can jam, since a step's products need their whole size in it, which can give a false lack of growth. Growth can be very sensitive to those sizes: making one residue 7% smaller cut one cycle's a hundredfold, and giving fragments that differ only in H their own sizes, in place of one, moved some onsets by over 200 K, in several functionals alike. The model also assumes that H crowds only H, that bare metal atoms crowd only each other, that a co-reactant's own O, N, halogen, Si, B, Al or Zn species crowd only each other (but for O beside a halide or oxide precursor), and that all the rest crowd each other. In DFT's layers those groups do crowd each other. The assumption stands in for a real layer's defects and for reactions on top of it, so the groups' amounts can add up to more than a real face holds. One further run has a single group. Where a layer was calculated in two cells, and its lone fragment binds more strongly in the wider one than in the narrower, that gain is left out, as is any smaller repulsion."}, "checks_against_measurements": ["This model missed our pass mark against published processes (70% of each outcome right, and temperatures within 50 K, better than guessing their median and 75% in order). So did an earlier version, whose cases guided its changes. It ran at its own doses, on flat faces, and is fitted to no case, but wasn't built blind to any. Growth counted, self-limited or not, at any temperature that the paper tried, unless one foreign solid stayed favoured. The figures are rev-vdW-DF2's. Its new cases are too few for a pass. Of 6 processes that grew the metal, it grew it in 3, but all of those are just old cases with one more dose. In 6 that grew an oxide or a nitride, it grew no metal, but nothing else either. For 7 precursors, its temperatures of decomposition were a mean 219 K from the published ones (42% of the absolute temperature; +162 K with its sign), or 120 K (23%; +40 K) if their carbon can become graphite, against 85 K for guessing their median. Many of the published ones are only upper bounds, and one is disputed. On the old cases, which are no test of the changes, it grew the metal in 19 of the 24 that did (RPBE in 4, and rev-vdW-DF2 in 2 if every adsorbate crowds every other), and wrongly in 3 of the 11 that didn't. It was off by 78 K (16%; +58 K) in 18 lowest reported temperatures of growth, against 47 K for guessing, and by 267 K (50%; +255 K) in 8 of decomposition, or 126 K (24%; +37 K) with graphite, against 86 K. Temperatures outside 50 to 650 °C count as those ends, and without graphite 9 of the 15 precursors didn't decompose below 650 °C. Most of the processes that grew the metal burn the ligands of Ru, Rh or Ir, and none confirms the model's growth from a chloride, or of a silicide or an aluminide.", "Against the tabulated enthalpies of 26 whole reactions of 12 precursors (halides, carbonyls and RuO₄), for each molecule of precursor, the mean absolute error was 1.57 eV (47% of the mean size) in rev-vdW-DF2, 1.59 (47%) in r²SCAN+rVV10, 1.94 (57%) in optB88-vdW and 1.76 (52%) in RPBE. Every one was too far uphill in every method, so the methods' spread doesn't show this error. VASP repeated three of them in all but RPBE, and was a further 0.05 to 0.36 eV uphill (2% to 13% of the error). In rev-vdW-DF2, 93 differences between them of over 0.3 eV (5.1 on average) were 15% off, and 95% had the right sign. So rev-vdW-DF2 missed our pass mark (0.5 eV and 15%). For 3 that burn two precursors' ligands, the mean absolute error was 5.53 eV (8.9% of the mean size) in rev-vdW-DF2, 4.46 (7.1%) in r²SCAN+rVV10, 5.67 (9.1%) in optB88-vdW and 4.88 (7.8%) in RPBE. So rev-vdW-DF2 missed our pass mark (the same).", "Against 15 barriers of small molecules on Ru, Rh, Ir and NiAl, derived from measurements (three are those of functionals that match molecular beams, one of them RPBE), the mean absolute error was 0.41 eV (46% of the mean size) in rev-vdW-DF2, 0.50 (55%) in r²SCAN+rVV10, 0.35 (39%) in optB88-vdW and 0.16 (18%) in RPBE. On average rev-vdW-DF2 put the 7 from the gas 0.56 eV (77%) too low, the 5 splittings on the surface 0.29 eV (31%) too low and the 3 recombinations 0.28 eV (22%) too high. In rev-vdW-DF2, 29 differences between them of over 0.2 eV (0.87 on average) were 58% off, and 86% had the right sign. So rev-vdW-DF2 missed our pass mark (0.2 eV and 25%, with differences under 50% off and 85% right in sign). RPBE met it. Trends between faces are barely tested. No measured case had a halogen, a precursor or a large ligand, or was on Mo or a silicide.", "Against 9 binding energies of H, O and small molecules on Ru, Rh and Ir, derived from measurements, the mean absolute error was 0.33 eV (29% of the mean size) in rev-vdW-DF2, 0.49 (43%) in r²SCAN+rVV10, 0.33 (29%) in optB88-vdW and 0.29 (25%) in RPBE. In rev-vdW-DF2, all of them were too strong. RPBE's error is mostly that of NH₃ and two alkanes, which it binds too weakly or not at all. In rev-vdW-DF2, 7 differences between them of over 0.2 eV (0.61 on average) were 25% off, and 100% had the right sign. So rev-vdW-DF2 missed our pass mark (0.2 eV and 25%, with differences under 50% off and 85% right in sign). Trends between faces are barely tested. No measured case had a halogen, a precursor or a large ligand, or was on Mo or a compound."], "this_network": {"fragments": 99, "steps": {"with a saddle": 139, "with an estimated top": 2}, "layers": 13}, "how_steps_are_given": "Each functional's list is the reaction energy and the barrier (electronic, in eV), and log10 of the rate constant per second at 200, 300 and 400 °C. All are for the bare face, and count from reactants that lie apart, so crowding changes them. A rate is the constant times each reactant's coverage, and a landing's is for one site at its dose's pressure. The bonds and the prefactor are rev-vdW-DF2's, and the prefactor goes with the electronic barrier at 300 °C. The lists of fastest steps rank only scissions, chosen transfers and desorption, and not additions or most other reverse steps, which may be faster.", "cycle": {"simulation": "rev-vdW-DF2's at 400 °C", "outcome": "self-limited growth, with solid C favoured", "its last cycle's balance for each Ru atom, to two figures, without traces but with side reactions, which an endless supply of gas can make huge": "Ru(C6H6)(tmm)(g) + 440 (CH3)2NNH2(g) → Ru(s) + 0.81 C6H6(g) + 5.4 CH3NCH2(g) + 870 HCN(g) + 1300 H2(g) + 0.12 N2(g)", "route": "One closed route along that cycle's net flows, for one unit of Ru. Others run beside it, so its net reaction needn't be the balance.", "net": {"reaction": "Ru(C6H6)(tmm)(g) + 4 (CH3)2NNH2(g) → Ru(s) + C6H6(g) + 4 CH3NCH2(g) + 4 HCN(g) + 7 H2(g)", "electronic energy, and free energy at 200, 300 and 400 °C with each gas at 1 bar, in eV": {"rev-vdW-DF2": [5.81, -3.78, -5.37, -6.97], "r²SCAN+rVV10": [6.94, -2.65, -4.23, -5.84], "optB88-vdW": [5.14, -4.45, -6.03, -7.64], "RPBE": [4.03, -5.56, -7.14, -8.75]}, "agreement": "The functionals agree on the sign at 300 °C, where they differ by up to 2.91 eV, or 51% of its mean size.", "by_other_methods": {"about": "Enthalpy at 298 K, partly from measurement. The gases and the solid's free atoms are in each method, in Gaussians, with rev-vdW-DF2's vibrations. The atoms condense by their elements' measured enthalpies of sublimation (CRC Handbook, 2000), and a compound forms from its elements in rev-vdW-DF2. It has no spin–orbit coupling, whose lowering of a heavy atom would put deposition further downhill. No rate or simulation uses it. Against the tabulated enthalpies of 12 reductions of gaseous halides and oxides by H₂, the mean absolute error was 0.46 eV (20% of the mean size) in ωB97M-V, 0.55 (23%) in ωB97M(2) and 0.35 (15%) in CCSD(T). So ωB97M-V missed our pass mark (0.5 eV and 15%). On the 26 reactions by which the slabs' methods were checked, the mean absolute error was 0.72 eV (21% of the mean size) in ωB97M-V, 0.85 (25%) in ωB97M(2) and 0.32 (9.4%) in CCSD(T). On the 3 that burn ligands, the mean absolute error was 1.68 eV (2.7% of the mean size) in ωB97M-V, 1.68 (2.7%) in ωB97M(2) and 0.32 (2.1%) in CCSD(T) (on the 1 that gave a value). No scored case had Rh or Ir.", "enthalpy_at_25_°C_eV": {"CCSD(T)": 3.29, "ωB97M-V": 3.48, "ωB97M(2)": 4.07}}}, "doses": [{"dose": "Ru(C6H6)(tmm)", "sum": "Ru(C6H6)(tmm)(g) + N* → Ru(s) + C6H6(g) + HCN(g) + CCHC* + 2 H2(g)", "steps": [{"step": "Ru(C6H6)(tmm)(g) → Ru(C6H6)(tmm)*", "rev-vdW-DF2": [-1.74, 0.0, 3.7, 3.7, 3.6], "r²SCAN+rVV10": [-2.09, 0.0, 3.7, 3.7, 3.6], "optB88-vdW": [-1.64, 0.0, 3.7, 3.7, 3.6], "RPBE": [0.19, 0.19, -2.0, -1.5, -1.1]}, {"step": "Ru(C6H6)(tmm)* → Ru(CH2C(CH)CH2)(C6H6)* + H*", "rev-vdW-DF2": [-2.59, 0.62, 7.4, 8.3, 8.9], "r²SCAN+rVV10": [-2.74, 0.66, 7.0, 7.9, 8.6], "optB88-vdW": [-2.54, 0.66, 7.0, 7.9, 8.6], "RPBE": [-2.11, 0.4, 9.7, 10.2, 10.5], "bonds_at_the_saddle": "C–H 1.51 Å", "log10_prefactor": 13.7}, {"step": "Ru(CH2C(CH)CH2)(C6H6)* → Ru(C6H6)* + CH2C(CH)CH2*", "rev-vdW-DF2": [0.04, 0.33, 9.6, 10.2, 10.6], "r²SCAN+rVV10": [-0.04, 0.32, 9.6, 10.2, 10.6], "optB88-vdW": [0.05, 0.33, 9.6, 10.2, 10.6], "RPBE": [-0.12, 0.29, 10.0, 10.5, 10.9], "bonds_at_the_saddle": "Ru–C 2.75 Å", "log10_prefactor": 13.1}, {"step": "Ru(C6H6)* → Ru* + C6H6*", "note": "Its top is the highest of several saddles.", "rev-vdW-DF2": [-0.42, 0.63, 5.4, 6.4, 7.1], "r²SCAN+rVV10": [-0.5, 0.64, 5.3, 6.4, 7.1], "optB88-vdW": [-0.25, 0.75, 4.1, 5.3, 6.2], "RPBE": [0.34, 1.38, -2.7, -0.2, 1.5], "bonds_at_the_saddle": "Ru–C 2.63 Å", "log10_prefactor": 11.9}, {"step": "C6H6* → C6H6(g)", "rev-vdW-DF2": [2.45, 2.45, -9.6, -5.1, -1.9], "r²SCAN+rVV10": [2.83, 2.83, -13.7, -8.5, -4.8], "optB88-vdW": [2.2, 2.2, -7.0, -2.9, -0.1], "RPBE": [0.64, 0.64, 9.6, 10.8, 11.6], "log10_prefactor": 16.4}, {"step": "CH2C(CH)CH2* → CH2C(C)CH2* + H*", "rev-vdW-DF2": [-0.33, 0.27, 11.1, 11.5, 11.8], "r²SCAN+rVV10": [-0.38, 0.26, 11.2, 11.6, 11.8], "optB88-vdW": [-0.29, 0.3, 10.7, 11.2, 11.5], "RPBE": [-0.29, 0.3, 10.7, 11.2, 11.5], "bonds_at_the_saddle": "C–H 1.59 Å", "log10_prefactor": 13.8}, {"step": "CH2C(C)CH2* → CH2C(C)CH* + H*", "rev-vdW-DF2": [0.1, 0.64, 7.6, 8.6, 9.3], "r²SCAN+rVV10": [0.06, 0.63, 7.7, 8.7, 9.4], "optB88-vdW": [0.21, 0.74, 6.5, 7.7, 8.5], "RPBE": [0.19, 0.72, 6.8, 7.9, 8.7], "bonds_at_the_saddle": "C–H 1.65 Å", "log10_prefactor": 14.2}, {"step": "CH2C(C)CH* → CH2C(C)C* + H*", "rev-vdW-DF2": [0.2, 0.74, 6.7, 7.8, 8.6], "r²SCAN+rVV10": [0.14, 0.72, 6.9, 8.0, 8.8], "optB88-vdW": [0.31, 0.85, 5.5, 6.8, 7.8], "RPBE": [0.33, 0.88, 5.2, 6.6, 7.6], "bonds_at_the_saddle": "C–H 1.65 Å", "log10_prefactor": 14.3}, {"step": "CH2C(C)C* → CH2CC* + C*", "rev-vdW-DF2": [-0.64, 0.5, 8.3, 9.3, 9.9], "r²SCAN+rVV10": [-0.77, 0.55, 7.8, 8.8, 9.5], "optB88-vdW": [-0.68, 0.42, 9.2, 10.0, 10.5], "RPBE": [-0.7, 0.29, 10.6, 11.1, 11.5], "bonds_at_the_saddle": "C–C 1.89 Å", "log10_prefactor": 13.7}, {"step": "CH2CC* → CH2C* + C*", "rev-vdW-DF2": [-0.57, 1.02, 2.2, 4.1, 5.4], "r²SCAN+rVV10": [-0.69, 1.01, 2.3, 4.1, 5.4], "optB88-vdW": [-0.57, 1.03, 2.1, 4.0, 5.3], "RPBE": [-0.53, 1.03, 2.1, 4.0, 5.3], "bonds_at_the_saddle": "C–C 2.02 Å", "log10_prefactor": 13.1}, {"step": "CH2C* → CHC* + H*", "rev-vdW-DF2": [-0.1, 0.81, 6.2, 7.5, 8.4], "r²SCAN+rVV10": [-0.18, 0.77, 6.6, 7.8, 8.7], "optB88-vdW": [0.03, 0.94, 4.8, 6.3, 7.4], "RPBE": [0.05, 0.93, 4.9, 6.4, 7.4], "bonds_at_the_saddle": "C–H 1.48 Å", "log10_prefactor": 14.6}, {"step": "CHC* + C* → CCHC*", "rev-vdW-DF2": [0.33, 1.23, 0.0, 2.3, 3.9], "r²SCAN+rVV10": [0.47, 1.34, -1.1, 1.4, 3.1], "optB88-vdW": [0.3, 1.25, -0.1, 2.2, 3.8], "RPBE": [0.27, 1.23, 0.1, 2.3, 3.9], "bonds_at_the_saddle": "C–C 1.90 Å", "log10_prefactor": 13.1}, {"step": "C* + H* → CH*", "rev-vdW-DF2": [-0.05, 0.79, 4.9, 6.4, 7.5], "r²SCAN+rVV10": [0.04, 0.86, 4.2, 5.8, 7.0], "optB88-vdW": [-0.11, 0.79, 5.0, 6.4, 7.5], "RPBE": [-0.12, 0.78, 5.1, 6.6, 7.6], "bonds_at_the_saddle": "C–H 1.62 Å", "log10_prefactor": 13.4}, {"step": "CH* + N* → HCN*", "rev-vdW-DF2": [1.1, 1.74, -5.2, -1.9, 0.4], "r²SCAN+rVV10": [1.22, 1.9, -6.9, -3.3, -0.8], "optB88-vdW": [1.12, 1.76, -5.4, -2.1, 0.2], "RPBE": [1.07, 1.7, -4.8, -1.6, 0.6], "bonds_at_the_saddle": "C–N 1.88 Å", "log10_prefactor": 13.4}, {"step": "HCN* → HCN(g)", "rev-vdW-DF2": [2.05, 2.05, -4.6, -0.9, 1.7], "r²SCAN+rVV10": [2.3, 2.3, -7.3, -3.1, -0.2], "optB88-vdW": [1.86, 1.86, -2.7, 0.7, 3.1], "RPBE": [1.21, 1.21, 4.3, 6.4, 8.0], "log10_prefactor": 17.1}, {"step": "2 H* → H2*, with no saddle by assumption", "times": "2", "note": "Many starts of H2* fell apart as they relaxed on the learned potential PET-MAD, so the simulation lets it split and rejoin with no saddle, beside any path that has one. DFT didn't test that.", "reaction_energy_eV": {"rev-vdW-DF2": 0.71, "r²SCAN+rVV10": 0.77, "optB88-vdW": 0.67, "RPBE": 0.66}}, {"step": "H2* → H2(g)", "times": "2", "rev-vdW-DF2": [0.52, 0.52, 9.1, 9.9, 10.5], "r²SCAN+rVV10": [0.69, 0.69, 7.3, 8.5, 9.3], "optB88-vdW": [0.44, 0.44, 9.9, 10.6, 11.1], "RPBE": [0.28, 0.28, 11.6, 12.0, 12.3], "log10_prefactor": 14.5}, {"step": "Ru* → Ru(s)", "reaction_energy_eV": {"rev-vdW-DF2": -1.34, "r²SCAN+rVV10": -1.37, "optB88-vdW": -1.26, "RPBE": -1.24}}]}, {"dose": "(CH3)2NNH2", "sum": "4 (CH3)2NNH2(g) + CCHC* → 4 CH3NCH2(g) + 3 HCN(g) + 5 H2(g) + N*", "steps": [{"step": "(CH3)2NNH2(g) → (CH3)2NNH2*", "times": "4", "rev-vdW-DF2": [-1.81, 0.0, 5.0, 5.0, 4.9], "r²SCAN+rVV10": [-2.06, 0.0, 5.0, 5.0, 4.9], "optB88-vdW": [-1.81, 0.0, 5.0, 5.0, 4.9], "RPBE": [-0.49, 0.0, 4.5, 3.9, 3.4]}, {"step": "(CH3)2NNH2* → N(CH3)2* + NH2*", "times": "4", "rev-vdW-DF2": [-1.45, 0.34, 10.3, 10.8, 11.2], "r²SCAN+rVV10": [-1.55, 0.44, 9.3, 10.0, 10.4], "optB88-vdW": [-1.44, 0.3, 10.7, 11.2, 11.5], "RPBE": [-1.33, 0.34, 10.3, 10.8, 11.2], "bonds_at_the_saddle": "N–N 1.93 Å", "log10_prefactor": 13.8}, {"step": "N(CH3)2* → CH3NCH2* + H*", "times": "4", "rev-vdW-DF2": [-0.37, 0.41, 9.7, 10.3, 10.7], "r²SCAN+rVV10": [-0.37, 0.44, 9.4, 10.0, 10.5], "optB88-vdW": [-0.3, 0.49, 8.9, 9.6, 10.1], "RPBE": [-0.29, 0.46, 9.1, 9.8, 10.3], "bonds_at_the_saddle": "C–H 1.50 Å", "log10_prefactor": 13.9}, {"step": "CH3NCH2* → CH3NCH2(g)", "times": "4", "rev-vdW-DF2": [1.98, 1.98, -2.6, 0.9, 3.4], "r²SCAN+rVV10": [2.19, 2.19, -4.9, -0.9, 1.8], "optB88-vdW": [1.92, 1.92, -2.0, 1.4, 3.8], "RPBE": [0.87, 0.87, 9.2, 10.7, 11.7], "log10_prefactor": 18.3}, {"step": "CCHC* → CHC* + C*", "rev-vdW-DF2": [-0.33, 0.91, 4.3, 5.9, 7.1], "r²SCAN+rVV10": [-0.47, 0.86, 4.7, 6.3, 7.4], "optB88-vdW": [-0.3, 0.95, 3.9, 5.6, 6.8], "RPBE": [-0.27, 0.96, 3.7, 5.5, 6.7], "bonds_at_the_saddle": "C–C 1.90 Å", "log10_prefactor": 13.9}, {"step": "CHC* → CH* + C*", "rev-vdW-DF2": [-0.3, 1.04, 2.1, 3.9, 5.3], "r²SCAN+rVV10": [-0.41, 1.07, 1.8, 3.7, 5.1], "optB88-vdW": [-0.32, 1.03, 2.2, 4.0, 5.4], "RPBE": [-0.26, 1.05, 2.0, 3.9, 5.2], "bonds_at_the_saddle": "C–C 2.12 Å", "log10_prefactor": 13.1}, {"step": "NH2* → NH* + H*", "times": "4", "rev-vdW-DF2": [-0.68, 0.69, 7.2, 8.2, 9.0], "r²SCAN+rVV10": [-0.77, 0.69, 7.2, 8.2, 9.0], "optB88-vdW": [-0.62, 0.75, 6.6, 7.7, 8.5], "RPBE": [-0.55, 0.79, 6.1, 7.3, 8.2], "bonds_at_the_saddle": "N–H 1.36 Å", "log10_prefactor": 14.3}, {"step": "NH* → H* + N*", "times": "4", "rev-vdW-DF2": [-0.18, 1.07, 3.3, 5.1, 6.3], "r²SCAN+rVV10": [-0.25, 1.1, 3.0, 4.8, 6.1], "optB88-vdW": [-0.13, 1.12, 2.9, 4.7, 6.0], "RPBE": [-0.15, 1.09, 3.2, 5.0, 6.2], "bonds_at_the_saddle": "N–H 1.44 Å", "log10_prefactor": 14.5}, {"step": "CH* + N* → HCN*", "values": "as above"}, {"step": "C* + N* → CN*", "times": "2", "rev-vdW-DF2": [0.95, 2.32, -10.8, -6.6, -3.6], "r²SCAN+rVV10": [1.06, 2.52, -13.0, -8.4, -5.1], "optB88-vdW": [0.9, 2.32, -10.9, -6.6, -3.6], "RPBE": [0.79, 2.24, -10.0, -5.8, -2.9], "bonds_at_the_saddle": "C–N 1.90 Å", "log10_prefactor": 13.8}, {"step": "CN* + H* → HCN*", "times": "2", "rev-vdW-DF2": [0.1, 0.85, 4.3, 5.9, 7.0], "r²SCAN+rVV10": [0.2, 0.9, 3.7, 5.4, 6.6], "optB88-vdW": [0.11, 0.86, 4.2, 5.8, 6.9], "RPBE": [0.16, 0.84, 4.4, 6.0, 7.1], "bonds_at_the_saddle": "C–H 1.47 Å", "log10_prefactor": 13.4}, {"step": "HCN* → HCN(g)", "times": "3", "values": "as above"}, {"step": "2 H* → H2*, with no saddle by assumption", "times": "5", "values": "as above"}, {"step": "H2* → H2(g)", "times": "5", "values": "as above"}]}]}, "competing_reactions": {"fastest_steps_of_each_reactant_and_ligand": {"Ru(C6H6)(tmm)*": [{"step": "Ru(C6H6)(tmm)* → Ru(CH2C(CH)CH2)(C6H6)* + H*", "values": "as above"}, {"step": "Ru(C6H6)(tmm)* → Ru(cyclo[CCHCHCHCHCH])(tmm)* + H*", "rev-vdW-DF2": [-3.18, 0.7, 6.6, 7.6, 8.3], "r²SCAN+rVV10": [-3.56, 0.69, 6.6, 7.7, 8.4], "optB88-vdW": [-2.86, 0.78, 5.7, 6.9, 7.7], "RPBE": [-1.95, 0.75, 6.0, 7.2, 8.0], "bonds_at_the_saddle": "C–H 1.60 Å", "log10_prefactor": 13.7}, {"step": "Ru(C6H6)(tmm)* → Ru(tmm)* + C6H6*", "note": "Its top isn't a converged saddle, but is held where a learned potential's was.", "rev-vdW-DF2": [-2.85, -0.3, 1.8, 3.3], "r²SCAN+rVV10": [-3.17, 1.17, 0.1, 2.2, 3.6], "optB88-vdW": [-2.63, 1.16, 0.2, 2.2, 3.6], "RPBE": [-1.77, 1.18, 0.0, 2.0, 3.5], "log10_prefactor": 12.4}, {"step": "Ru(C6H6)(tmm)* → Ru(C6H6)(tmm)(g)", "rev-vdW-DF2": [1.74, 1.74, -1.8, 1.4, 3.5], "r²SCAN+rVV10": [2.09, 2.09, -5.6, -1.8, 0.9], "optB88-vdW": [1.64, 1.64, -0.8, 2.2, 4.3], "RPBE": [-0.19, 0.0, 13.0, 13.1, 13.1], "log10_prefactor": 16.6}], "(CH3)2NNH2*": [{"step": "(CH3)2NNH2* → N(CH3)2* + NH2*", "values": "as above"}, {"step": "(CH3)2NNH2* → CH3N(CH2)NH2* + H*", "rev-vdW-DF2": [-0.5, 0.55, 8.1, 8.9, 9.5], "r²SCAN+rVV10": [-0.57, 0.54, 8.2, 9.0, 9.5], "optB88-vdW": [-0.39, 0.66, 7.0, 7.9, 8.6], "RPBE": [-0.31, 0.7, 6.5, 7.6, 8.3], "bonds_at_the_saddle": "C–H 1.45 Å", "log10_prefactor": 13.7}, {"step": "(CH3)2NNH2* → (CH3)2NNH2(g)", "rev-vdW-DF2": [1.81, 1.81, -0.5, 2.6, 4.8], "r²SCAN+rVV10": [2.06, 2.06, -3.3, 0.4, 2.9], "optB88-vdW": [1.81, 1.81, -0.5, 2.6, 4.8], "RPBE": [0.49, 0.49, 13.0, 13.1, 13.1], "log10_prefactor": 18.5}], "tmm*": [{"step": "tmm* → CH2C(CH)CH2* + H*", "rev-vdW-DF2": [0.2, 0.77, 6.4, 7.6, 8.4], "r²SCAN+rVV10": [0.14, 0.75, 6.6, 7.7, 8.5], "optB88-vdW": [0.34, 0.91, 5.0, 6.4, 7.4], "RPBE": [0.33, 0.88, 5.2, 6.6, 7.6], "bonds_at_the_saddle": "C–H 1.60 Å", "log10_prefactor": 14.4}], "C6H6*": [{"step": "C6H6* → cyclo[CCHCHCHCHCH]* + H*", "rev-vdW-DF2": [0.28, 0.84, 5.3, 6.6, 7.6], "r²SCAN+rVV10": [0.26, 0.86, 5.0, 6.4, 7.4], "optB88-vdW": [0.35, 0.9, 4.6, 6.1, 7.1], "RPBE": [0.34, 0.89, 4.7, 6.2, 7.2], "bonds_at_the_saddle": "C–H 1.66 Å", "log10_prefactor": 14.0}, {"step": "C6H6* → C6H6(g)", "values": "as above"}]}, "the_precursor_alone": {"about": "One dose and purge of the precursor on the clean face at 400 °C, in rev-vdW-DF2's simulation.", "gases_given_off_less_taken_up_per_nm2": {"H2(g)": 7.4, "Ru(C6H6)(tmm)(g)": -2.1, "C6H6(g)": 0.92}, "left_on_each_nm2": {"CCHC*": 5.3}, "one_of_its_routes": "Ru(C6H6)(tmm)(g) → Ru(s) + C6H6(g) + 4/3 CCHC* + 7/3 H2(g)", "steps": [{"step": "Ru(C6H6)(tmm)(g) → Ru(C6H6)(tmm)*", "values": "as above"}, {"step": "Ru(C6H6)(tmm)* → Ru(CH2C(CH)CH2)(C6H6)* + H*", "values": "as above"}, {"step": "Ru(CH2C(CH)CH2)(C6H6)* → Ru(C6H6)* + CH2C(CH)CH2*", "values": "as above"}, {"step": "Ru(C6H6)* → Ru* + C6H6*", "values": "as above"}, {"step": "C6H6* → C6H6(g)", "values": "as above"}, {"step": "CH2C(CH)CH2* → CH2C(C)CH2* + H*", "values": "as above"}, {"step": "CH2C(C)CH2* → CH2C(C)CH* + H*", "values": "as above"}, {"step": "CH2C(C)CH* → CH2CC* + CH*", "times": "1/3", "rev-vdW-DF2": [-0.5, 0.8, 5.6, 7.0, 8.0], "r²SCAN+rVV10": [-0.6, 0.85, 5.0, 6.5, 7.6], "optB88-vdW": [-0.48, 0.77, 5.9, 7.2, 8.2], "RPBE": [-0.49, 0.66, 7.0, 8.2, 9.0], "bonds_at_the_saddle": "C–C 1.87 Å", "log10_prefactor": 14.0}, {"step": "CH2C(C)CH* → CH2C(C)C* + H*", "times": "2/3", "values": "as above"}, {"step": "CH2C(C)C* → CH2CC* + C*", "times": "2/3", "values": "as above"}, {"step": "CH2CC* → CH2C* + C*", "values": "as above"}, {"step": "CH2C* → CHC* + H*", "values": "as above"}, {"step": "CH* + C* → CHC*", "times": "1/3", "rev-vdW-DF2": [0.3, 1.35, -1.4, 1.1, 2.9], "r²SCAN+rVV10": [0.41, 1.48, -2.8, 0.0, 1.9], "optB88-vdW": [0.32, 1.36, -1.5, 1.1, 2.8], "RPBE": [0.26, 1.31, -0.9, 1.5, 3.2], "bonds_at_the_saddle": "C–C 2.12 Å", "log10_prefactor": 13.0}, {"step": "CHC* + C* → CCHC*", "times": "4/3", "values": "as above"}, {"step": "2 H* → H2*, with no saddle by assumption", "times": "7/3", "values": "as above"}, {"step": "H2* → H2(g)", "times": "7/3", "values": "as above"}, {"step": "Ru* → Ru(s)", "values": "as above"}]}, "by_thermodynamics": {"about": "Each reactant's most favourable overall reaction by itself or with the film, whatever its rate, among the calculated solids and this network's gases, by rev-vdW-DF2's free energy at 300 °C.", "Ru(C6H6)(tmm)": {"reaction": "Ru(C6H6)(tmm)(g) → Ru(s) + 7 C(s) + 3 CH4(g)", "electronic energy, and free energy at 200, 300 and 400 °C with each gas at 1 bar, in eV": {"rev-vdW-DF2": [-5.36, -6.56, -6.78, -6.99], "r²SCAN+rVV10": [-5.51, -6.7, -6.93, -7.14], "optB88-vdW": [-5.46, -6.66, -6.89, -7.1], "RPBE": [-4.43, -5.63, -5.85, -6.06]}, "agreement": "The functionals agree on the sign at 300 °C, where they differ by up to 1.08 eV, or 16% of its mean size."}, "(CH3)2NNH2": {"reaction": "(CH3)2NNH2(g) → N2(g) + 2 CH4(g)", "electronic energy, and free energy at 200, 300 and 400 °C with each gas at 1 bar, in eV": {"rev-vdW-DF2": [-1.71, -3.26, -3.54, -3.81], "r²SCAN+rVV10": [-1.76, -3.32, -3.59, -3.87], "optB88-vdW": [-1.83, -3.38, -3.66, -3.94], "RPBE": [-2.3, -3.86, -4.13, -4.41]}, "agreement": "The functionals agree on the sign at 300 °C, where they differ by up to 0.59 eV, or 16% of its mean size."}}, "decomposition_in_the_gas": {"method": "Single points in Gaussian bases in our DFT code, on PBE0-D3(BJ) structures, for the single steps that a search with the learned potential OrbMol-v2 found likeliest. Saddles have transition-state theory's rates, and bonds that break without one a ceiling, from rejoining at every collision. The rates are for 10 Pa of the vapour in 100 Pa of N2, and are forward ones alone, so less is lost where the products rejoin. Surfaces, chains and routes of several steps aren't counted, and can be far faster. Against 5 measured rates of silanes' and aluminium alkyls' eliminations at high pressure, the rates were off by a mean factor of 18.1 in ωB97M-V, 19.8 in PBE0-D3(BJ) and 86.0 in r²SCAN-D4. As free-energy barriers, in ωB97M-V, 8 differences between them of over 0.2 eV (0.68 on average) were 29% off, and 100% had the right sign. So ωB97M-V missed our pass mark (tenfold, with differences under 50% off and 85% right in sign). No transition metal's rate was checked, nor the slowing at low pressure. These rates aren't in the simulation.", "Ru(C6H6)(tmm)": {"fastest_at_400_°C": "Ru(C6H6)(tmm) → Ru(tmm) + C6H6", "doubts": ["Some of these results are doubtful; see the notes after them."], "log10 of a ceiling on the calculated channels' forward rate per second at 200, 300 and 400 °C": {"ωB97M-V": [-11.8, -6.5, -2.8], "PBE0-D3(BJ)": [-12.4, -7.0, -3.2], "r²SCAN-D4": [-13.9, -8.2, -4.2], "ωB97M(2)": [-18.7, -12.2, -7.6], "CCSD(T)": [-16.1, -10.0, -5.8]}, "notes_on_the_results": {"doubts": ["ωB97M-V's energy of Ru(C6H6)(tmm) → Ru(tmm) + C6H6 is 39 kJ/mol below CCSD(T)'s 324 (both electronic), so the main value is unsure.", "The energy of Ru(C6H6)(tmm) → Ru(tmm) + C6H6 by ωB97M(2) lies 44 kJ/mol outside the other functionals' 285 to 304 (all electronic). Either side may be wrong."]}}, "(CH3)2NNH2": {"fastest_at_400_°C": "(CH3)2NNH2 → N(CH3)2 + NH2", "log10 of a ceiling on the calculated channels' forward rate per second at 200, 300 and 400 °C": {"ωB97M-V": [-9.6, -4.9, -1.7], "PBE0-D3(BJ)": [-8.5, -4.0, -1.1], "r²SCAN-D4": [-6.3, -2.5, 0.1], "ωB97M(2)": [-10.2, -5.3, -2.0], "CCSD(T)": [-9.4, -4.7, -1.6]}}}}, "simulated_growth": {"about": "Simulated every 25 °C. Growth is the metal's atoms a nm² in the last cycle, and counts from 0.15. It's unlimited, as in chemical vapour deposition, if it's over 30 or if a dose of the precursor by itself still deposits over a quarter as much after 200 to 1,900 s of it, on the shared steps, which lack any traps or routes that this cycle's add. That deposit may then still be changing, by tenfold or more. What one reactant deposits otherwise is named at about that share, and etching is a net loss of the metal. Such rates assume an endless supply of gas. Self-limited growth needn't be saturated, since the cycle may clear the residues that stop a reactant by itself. A window is where growth is self-limited, the metal's share of the deposit is within 9 at.% of the film's, the precursor doesn't go on depositing with its residues, and no foreign solid is named. One is named only if it's favoured at the end of every dose (in unlimited growth, of the precursor's), among the elements and the incomplete set of compounds, nearly all binary, that were calculated. The face also has to hold over one atom a nm² of each of its foreign elements, even if only in whole ligands, so a solid may be favoured within a window too. Of several, the one that gains most for each of its atoms is named, though another may be more stable. Where the cycles swing, and no solid passes that test in all of them, one that passes it in over half of them is named. All four functionals put every checked deposition from a halide, a carbonyl or RuO4 too far uphill, by about half of its enthalpy's mean size, so a lack of growth, or etching, may be false even where they agree.", "doubt": "The precursor's carbon has no sink in the model's main runs, so any that stays shuts the face, and limits the growth by assumption. A lack of deposition by the precursor alone, or a window's upper end, is therefore no sign that it's stable. In the other limit, if its carbon can also become graphite with no barrier, which may be too easy, the precursor alone first goes on depositing at 275 °C in rev-vdW-DF2. Only bare C atoms and chains become graphite, so any other fragments can jam the face, and delay that by over 100 K. At 300 °C in optB88-vdW the cycles don't settle, but swing, and their mean is given. Such swings need the model's uniform layer, and may not be real.", "rev-vdW-DF2": {"outcomes": {"50 to 350 °C": "no growth of Ru, with solid C favoured", "375 to 650 °C": "self-limited growth, with solid C favoured"}, "°C": [100, 150, 200, 250, 300, 350, 400], "Ru in a cycle": [0, 0, 0, 0, 0.016, 0, 0.38], "Ru from the precursor alone, with no sink for its carbon": [0, 0, 0, 0, 0, 0, 0], "Ru from the precursor alone, if its residues can form solids, and its carbon graphite, with no barrier": [0, 0, 0.0085, 0, 5.3, 26, 970], "still_changing_in_the_last_cycle": "300 °C", "C left in broken ligands by its first dose": [14, 14, 14, 15, 15, 16, 16], "at_350_°C_where_the_cycles_give_no_growth": {"left_on_each_nm2": {"CCHC*": 5.2, "N*": 3.2}}}, "r²SCAN+rVV10": {"outcomes": {"50 to 425 °C": "no growth of Ru, with solid C favoured", "450 to 650 °C": "self-limited growth, with solid C favoured"}, "°C": [100, 150, 200, 250, 300, 350, 400], "Ru in a cycle": [0, 0, 0, 0, 0, 0, 0], "Ru from the precursor alone, with no sink for its carbon": [0, 0, 0, 0, 0, 0, 0], "Ru from the precursor alone, if its residues can form solids, and its carbon graphite, with no barrier": [0, 0, 0, 2.9, 4.7, 5.8, 29], "C left in broken ligands by its first dose": [13, 12, 12, 14, 15, 15, 16], "at_400_°C_where_the_cycles_give_no_growth": {"left_on_each_nm2": {"CCHC*": 5.3, "N*": 2.6}}}, "optB88-vdW": {"outcomes": {"50 to 275 °C": "no growth of Ru, with solid C favoured", "300 to 650 °C": "self-limited growth, with solid C favoured"}, "°C": [100, 150, 200, 250, 300, 350, 400], "Ru in a cycle": [0, 0, 0, 0.0051, 0.17, 0.63, 1.0], "Ru from the precursor alone, with no sink for its carbon": [0, 0, 0, 0, 0, 0, 0], "Ru from the precursor alone, if its residues can form solids, and its carbon graphite, with no barrier": [0, 0, 0, 0, 5.0, 80, 2200], "where_the_layer_swings_from_cycle_to_cycle_so_that_the_last_ones'_mean_is_given": "175 to 200 and 300 °C", "C left in broken ligands by its first dose": [15, 14, 15, 15, 15, 16, 16], "at_275_°C_where_the_cycles_give_no_growth": {"left_on_each_nm2": {"N*": 7.6, "CCHC*": 3.4, "CCHCHCCHC*": 0.78, "CH2CC*": 0.27}, "most_limiting_step": "CH3NCH2* → CH3NCH2(g), in the dose and purge of (CH3)2NNH2. Its barrier on the bare face is 1.92 eV. Made ten times faster both ways, it raises the growth a few cycles later from 0.024 to 0.28, the most of 37 tried that pile up no residue. Over the last 20 of 200 more cycles the mean growth is 0.28 with that haste, and 0.024 without."}}, "RPBE": {"outcomes": {"50 to 275 °C": "no growth of Ru, with solid C favoured", "300 to 650 °C": "no growth of Ru"}, "°C": [100, 150, 200, 250, 300, 350, 400], "Ru in a cycle": [0, 0, 0, 0, 0, 0, 0], "Ru from the precursor alone, with no sink for its carbon": [0, 0, 0, 0, 0, 0, 0], "Ru from the precursor alone, if its residues can form solids, and its carbon graphite, with no barrier": [0, 0, 0, 0, 0, 0, 0], "C left in broken ligands by its first dose": [0, 0, 0, 0, 0.012, 0.025, 0.049], "at_400_°C_where_the_cycles_give_no_growth": {"left_on_each_nm2": {"N*": 5.8, "CN*": 0.52}, "most_limiting_step": "Ru(C6H6)(tmm)* → Ru(CH2C(CH)CH2)(C6H6)* + H*, in the dose and purge of Ru(C6H6)(tmm). Its barrier on the bare face is 0.40 eV. Made ten times faster both ways, it raises the growth a few cycles later from 0.0041 to 0.04, the most of 44 tried that pile up no residue. Over the last 20 of 200 more cycles the mean growth is 0.04 with that haste, and 0.0041 without."}}, "rev-vdW-DF2, if every adsorbate crowds every other": {"50 to 275 °C": "no growth of Ru, with solid C favoured", "300 to 350 °C": "no growth of Ru", "375 to 400 °C": "self-limited growth, with solid C favoured", "425 to 475 °C": "no growth of Ru, with solid C favoured", "500 to 650 °C": "self-limited growth"}}, "one_simulated_cycle": {"about": "Cycle 45 of rev-vdW-DF2's simulation at 400 °C, on each nm². Only the largest amounts are given.", "doses": [{"dose": "Ru(C6H6)(tmm)", "gases_given_off_less_taken_up": {"HCN(g)": 0.69, "H2(g)": 0.49, "Ru(C6H6)(tmm)(g)": -0.38, "C6H6(g)": 0.3}, "left_after_its_purge": {"CCHC*": 5.2, "N*": 4.6, "C2*": 0.072}}, {"dose": "(CH3)2NNH2", "gases_given_off_less_taken_up": {"H2(g)": 490, "HCN(g)": 330, "(CH3)2NNH2(g)": -160, "CH3NCH2(g)": 2.0, "N2(g)": 0.045}, "left_after_its_purge": {"N*": 5.0, "CCHC*": 4.2, "C2*": 0.71, "C*": 0.33, "CN*": 0.23}}]}, "simulated_window_up_to_400_°C": {"rev-vdW-DF2": "none", "r²SCAN+rVV10": "none", "optB88-vdW": "none", "RPBE": "none", "agreement": "No functional has one.", "rev-vdW-DF2, if every adsorbate crowds every other": "none", "self-limited growth, without the window's other conditions": {"rev-vdW-DF2": "375 to 400 °C", "r²SCAN+rVV10": "none", "optB88-vdW": "300 to 400 °C", "RPBE": "none"}}}